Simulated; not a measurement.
{"formula": "MgCoSiO4", "space_group": "Pnma", "property": "lattice thermal conductivity", "of": {"temperature_K": 300}, "method": {"name": "the phonons' Boltzmann equation with three-phonon, four-phonon and isotope scattering but none by spins, and wave-like tunnelling between branches, on forces from r²SCAN+U", "program": "The DFT code, phono3py 4.13 and FourPhonon 1.3, with our own scripts for the force constants", "known_error": "In our test of r²SCAN near 300 K on 44 crystals that are bonded in three dimensions, it lay typically 13% above single crystals' measured values and 50% above polycrystals', and one in ten was off by a factor of 2. None of those was a metal or a magnet, or held hydrogen."}, "notes": ["Those differ slightly, which adds to the error of any difference between the runs, and can by itself fail a check.", "The crystal is taken as perfectly ordered, and any mixing of its elements on one kind of site, as in a solid solution, would usually lower the conductivity, and greatly if their masses differ widely.", "The conductivity is a mean over directions, for the perfect lattice as it is at 0 K, whether or not that survives to this temperature.", "The force constants were fitted to the forces in 50 randomly displaced supercells, with Born charges found by perturbation theory with PBEsol+U, on the crystal as relaxed in that, with a U of 3.32 eV on Co.", "The forces are those of the antiferromagnetic state that was calculated, at 0 K. Heat that the spins carry is left out, and so is their scattering of phonons. That scattering would lower the lattice's part, above all where the spins are disordered. In our test at 300 K, MnF₂, MnO and MnTe, and NiO and Fe₂O₃ with a U, came out at 0.7 to 1.4 times their measured conductivities, but Cr₂O₃ at 3.4 times.", "The strongest bonds set the cubic forces' share, which says little of a loosely held atom.", "The carriers' medians are weighted by the heat that each mode carries, and that of the free path needn't be the product of the other two. These medians follow whichever modes still carry the heat, so more scattering can raise them.", "Branches are counted from the lowest at each wavevector.", "The phonons' mesh has 189 wavevectors, and a listed mode's share of the heat is that of all its equivalent wavevectors together. The modes nearest Γ also stand for the longer waves that the mesh misses, so their shares, and those of the lowest frequencies, depend on the mesh.", "Tunnelling between branches is in the conductivity, and is left out of the shares of the heat and of the medians.", "An element's sites are numbered in the order in which the structure lists them.", "The heat capacity and the diffusivity too are the vibrations' alone.", "Wavevectors q are in the reciprocal axes of the conventional cell.", "The remaining notes are on the crystal's structure and ground state.", "In our tests on oxides, the gap in r²SCAN with a U missed measured ones by 0.5 eV on average, and was about as often too wide as too narrow.", "r²SCAN+U can choose the wrong magnetic order, or give one to a crystal that really has none."], "structure": {"cell": {"a": 10.2, "b": 6.02, "c": 4.775}, "sites": [["Mg", "4a", 0, 0, 0], ["Co", "4c", 0.2207, 0.25, 0.4885], ["Si", "4c", 0.4054, 0.25, 0.9262], ["O", "4c", 0.0517, 0.25, 0.7264], ["O", "4c", 0.4118, 0.25, 0.2637], ["O", "8d", 0.1631, 0.5334, 0.2769]], "relaxed_in": "r²SCAN+U (U = 2.3 eV on Co)", "starting_structure": "a calculated one from the Materials Project"}, "values": {"conductivity_W_per_m_K": 6.9, "conductivity_by_axis_W_per_m_K": {"a": 4.6, "b": 7.8, "c": 8.3}, "isotopically_pure_conductivity_W_per_m_K": 7.0, "conductivity_in_100_nm_grains_W_per_m_K": 5.1, "conductivity_by_axis_within_one_100_nm_grain_W_per_m_K": {"a": 3.3, "b": 6.0, "c": 5.9}, "frequency_below_which_heat_is_carried_in_100_nm_grains_cm-1": {"50%": 106, "90%": 280}, "percent_of_heat_by_the_lowest_three_branches_in_100_nm_grains": 56, "lattice_thermal_diffusivity_mm2_per_s": 2.5, "isochoric_heat_capacity_MJ_per_m3_K": 2.74, "heat_carriers": {"median_free_path_nm": 24, "median_speed_km_per_s": 3.9, "median_lifetime_ps": 6.0, "percent_of_heat_capacity_that_carries_half_the_heat": 1.0}, "frequency_below_which_heat_is_carried_cm-1": {"50%": 89, "90%": 228}, "percent_of_heat_by_frequency_cm-1": {"0 to 100": 56, "100 to 150": 24, "150 to 200": 7, "200 to 250": 4, "250 to 300": 2, "300 to 350": 2, "over 350": 4}, "percent_of_heat_by_branch": {"1": 19, "2": 30, "3": 17, "4": 8, "5": 5, "6": 2, "7 to 84": 20}, "modes_that_carry_the_most_heat": [{"branch": 3, "at": "q = (0, 0, 1/9)", "equivalent_wavevectors": 2, "frequency_cm-1": 67, "speed_km_per_s": 8.4, "lifetime_ps": 22, "percent_of_heat": 5.3}, {"branch": 2, "at": "q = (0, 1/7, 1/9)", "equivalent_wavevectors": 4, "frequency_cm-1": 54, "speed_km_per_s": 4.7, "lifetime_ps": 32, "percent_of_heat": 4.8}, {"branch": 2, "at": "q = (1/3, 0, 1/9)", "equivalent_wavevectors": 4, "frequency_cm-1": 56, "speed_km_per_s": 4.1, "lifetime_ps": 30, "percent_of_heat": 4.3}, {"branch": 3, "at": "q = (0, 1/7, 0)", "equivalent_wavevectors": 2, "frequency_cm-1": 61, "speed_km_per_s": 7.5, "lifetime_ps": 16, "percent_of_heat": 3.2}, {"branch": 2, "at": "q = (1/3, 1/7, 1/9)", "equivalent_wavevectors": 8, "frequency_cm-1": 68, "speed_km_per_s": 4.3, "lifetime_ps": 10, "percent_of_heat": 2.7}, {"branch": 3, "at": "q = (0, 1/7, 1/9)", "equivalent_wavevectors": 4, "frequency_cm-1": 85, "speed_km_per_s": 7.3, "lifetime_ps": 7.5, "percent_of_heat": 2.6}, {"branch": 4, "at": "q = (1/3, 0, 0)", "equivalent_wavevectors": 2, "frequency_cm-1": 73, "speed_km_per_s": 6.2, "lifetime_ps": 11, "percent_of_heat": 2.4}, {"branch": 1, "at": "q = (1/3, 1/7, 1/9)", "equivalent_wavevectors": 8, "frequency_cm-1": 61, "speed_km_per_s": 3.8, "lifetime_ps": 11, "percent_of_heat": 2.4}], "heat_capacity_weighted_anharmonic_linewidth_percent_of_frequency": 1.6, "cubic_forces_at_classical_thermal_displacements_percent_of_harmonic": 14, "four_phonon_percent_of_heat_carrying_phonons_scattering": 6, "tunnelling_percent_of_conductivity": 7}, "ground_state": {"method": "r²SCAN+U", "program": "dft", "energy_above_hull_meV_per_atom": 13, "magnetic_order": "antiferromagnetic"}, "notes_on_the_results": {"notes": ["The conductivity would be 6% higher without four-phonon scattering, and unchanged in the relaxation-time approximation.", "Our own correction for the longest sound waves, which phono3py's mesh samples poorly, gives 14% of the conductivity.", "The grains' walls are taken to scatter every phonon. The conductivity in grains includes 0.49 W/(m K) of tunnelling, which was calculated again with the walls' scattering added to the modes' widths. The values by axis within one grain include tunnelling.", "Tunnelling isn't calculated again for the mean values without four-phonon scattering and with one isotope of each element, but is held at 0.48 W/(m K).", "By the fitted force constants, the lowest optical mode at Γ is 82 cm⁻¹, moving the atoms mostly along b, with 36% of its kinetic energy on O (19% on O3 and 11% on O1), 25% on Co, 22% on Mg and 17% on Si; and the lowest mode of the waves that double the cell, at q = (1/2, 0, 0), is 57 cm⁻¹, moving the atoms mostly along b, with 37% of its kinetic energy on O (19% on O3), 31% on Co, 17% on Si and 16% on Mg. A mode can be low because its atoms are heavy, so these shares needn't show which atom is held most loosely.", "A separate calculation of its harmonic spectrum, by frozen waves, found no imaginary mode at its own wavevectors."]}, "run_times": {"this_property": ["Drawing of randomly displaced supercells: 3 s on 4 vCPUs (AMD EPYC).", "r²SCAN+U single point, 12 runs (spin-polarised): from 95 s (140 atoms, 3 k-points) to 5.0 min (112 atoms, 2×2×2 k-mesh) on one H100 GPU, summing to 33 min.", "r²SCAN+U single point, 4 runs (spin-polarised): from 16 min (112 atoms, 4 k-points) to 37 min (112 atoms, 2×2×2 k-mesh) on 32 vCPUs, summing to 1.9 h.", "r²SCAN+U single point, 5 runs (spin-polarised): from 15 min (112 atoms, 3 k-points) to 37 min (140 atoms, 2 k-points) on 16 vCPUs, summing to 1.8 h.", "r²SCAN+U single point, 16 runs (spin-polarised): from 58 s to 15 min (both of those: 84 atoms, 2×2×2 k-mesh) on 16 vCPUs, summing to 86 min.", "r²SCAN+U single point, 13 runs (spin-polarised): from 8 s (140 atoms, 2 k-points) to 13 s (112 atoms, 6 k-points) on one H100 GPU, summing to 2.2 min.", "r²SCAN+U single point, 4 runs (spin-polarised): from 5.2 min (112 atoms, 2 k-points) to 20 min (140 atoms, 3 k-points) on 4 vCPUs (Intel Xeon), summing to 52 min.", "r²SCAN+U single point, with its SCF unconverged, 7 runs (spin-polarised): from 9.4 min (84 atoms, 2×2×2 k-mesh) to 34 min (140 atoms, 6 k-points) on 16 vCPUs (AMD EPYC), summing to 2.1 h.", "r²SCAN+U single point, with its SCF unconverged, 2 runs (112 atoms, spin-polarised): 37 min (3 k-points) and 41 min (2 k-points) on 4 vCPUs (Intel Xeon).", "PBEsol+U single point, 2 runs (28 atoms, 36 k-points, spin-polarised): 22 to 24 s each on 4 vCPUs.", "PBEsol+U single point (28 atoms, 120 k-points, spin-polarised): 40 s on 16 vCPUs (Intel Xeon).", "PBEsol+U search for the lowest filling of the orbitals (28 atoms, 12 k-points, spin-polarised, light settings): 58 s on 4 vCPUs (AMD EPYC).", "PBEsol+U relaxation (28 atoms, 36 k-points, spin-polarised, 5 steps): 49 s on 4 vCPUs (Intel Xeon 6975P-C).", "PBEsol+U single point with band energies, 2 runs (28 atoms, 120 k-points, spin-polarised): 32 s (bands at 72 k-points) and 35 s (bands at 4 k-points) on 16 vCPUs (AMD EPYC).", "PBEsol+U DFPT permittivity and Born charges with their ground state (28 atoms, 48 k-points, 192-point k-mesh for the field's response in a reduced basis, spin-polarised): 2.2 min on one H100 GPU.", "phono3py and FourPhonon, phonon Boltzmann transport with three-phonon scattering and randomly sampled four-phonon processes, after a fit of force constants to given forces (28 atoms, 189 three-phonon q-points): 5.4 min on 16 vCPUs (Intel Xeon).", "Together these used 159 vCPU-hours and 38 min of an H100."]}}